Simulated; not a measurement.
{"formula": "Sr2Pd3CuSb4", "space_group": "P-4m2", "property": "orbital make-up of the electronic states", "method": {"name": "r²SCAN, with Löwdin's projections of the states", "program": "our DFT code", "known_error": "In our tests on 61 crystals, our DFT code and VASP agreed within 0.05 eV on a centre and 1 point on a share nine times in ten, but another choice of orbitals often changes a share by 10 to 60% of itself, and typically moves a centre by 0.1 eV, or by 0.3 for an early metal's d and 0.7 for a metal's p."}, "notes": ["Our DFT code projects the states on free atoms' orbitals, made orthogonal by Löwdin's method, and our own script averages over energy, so counts and shares are approximate.", "A shell's centre is the mean energy of the middle 80% of its filled states, over all its element's atoms, and its marks are the means around their 10% and 90% points. Its count includes its share of the bonds, so a formally empty shell has one too.", "Energies are from the Fermi level, and states are counted down to −12 eV, or −17 for Sb 5s and Sb 5p. A shell may have gaps between its marks, so its centre is a mean and needn't be a level. Weight in a distant band can pull a mark far out, and the centre too.", "Densities of states are of both spins, and are converged to about 5%, except beside narrow peaks and in dips. Those at the Fermi level are averaged over about 0.1 eV, so beside a steep edge they take in its tail.", "The rest of the states lies in shells that aren't named, such as most elements' outer s, or in no orbital, as between the atoms. Most metals' empty p shells aren't projected on, so their neighbours' counts and shares take in part of that weight.", "The empty d shell of Sr is projected on for the shares, and not for the counts.", "The d shell of Sr is wide enough to take in part of the neighbours' states, so its weight at the Fermi level can be too high.", "These states are calculated without spin–orbit coupling, which would split Sb 5p."], "structure": {"cell": {"a": 4.633, "c": 10.838}, "sites": [["Sr", "2g", 0, 0.5, 0.2399], ["Pd", "1a", 0, 0, 0], ["Pd", "2g", 0, 0.5, 0.6291], ["Cu", "1b", 0.5, 0.5, 0], ["Sb", "1c", 0.5, 0.5, 0.5], ["Sb", "1d", 0, 0, 0.5], ["Sb", "2g", 0, 0.5, 0.8742]], "relaxed_in": "r²SCAN", "starting_structure": "a calculated one from the Alexandria database"}, "values": {"filled_shells": {"Pd 4d": {"electrons_per_atom": 9.4, "centre_eV": -3.35, "lower_mark_eV": -4.8, "upper_mark_eV": -1.7}, "Cu 3d": {"electrons_per_atom": 9.8, "centre_eV": -2.96, "lower_mark_eV": -3.8, "upper_mark_eV": -2.1}, "Sb 5s": {"electrons_per_atom": 1.7, "centre_eV": -9.59, "lower_mark_eV": -11.2, "upper_mark_eV": -3.5}, "Sb 5p": {"electrons_per_atom": 3.8, "centre_eV": -3.24, "lower_mark_eV": -5.5, "upper_mark_eV": -0.6}}, "states_at_the_fermi_level_per_eV_per_atom": 0.38, "mean_states_per_eV_per_atom_in_ranges_from_the_fermi_level": {"−1.5 to 0 eV": 0.53, "−0.3 to 0 eV": 0.4, "0 to 0.3 eV": 0.36, "0 to 1.5 eV": 0.29}, "shares_at_the_fermi_level_percent": {"Sb 5p": 49, "Pd 4d": 21, "Sr 4d": 14, "Sb 5s": 5, "Cu 3d": 4, "the rest": 8}, "states_at_the_fermi_level_per_eV_per_atom_of_its_element": {"Sr 4d": 0.27, "Pd 4d": 0.27, "Cu 3d": 0.13, "Sb 5s": 0.046, "Sb 5p": 0.46}}, "ground_state": {"method": "r²SCAN", "program": "our DFT code", "energy_above_hull_meV_per_atom": 6, "magnetic_order": "none"}, "notes_on_the_results": {"notes": ["Within 1.5 eV of the Fermi level the density of states, per eV and atom and averaged over about 0.1 eV, is highest (0.66) at the lower end of that range. Within 1.5 eV of the Fermi level it is lowest (0.15) at +1.40 eV."]}, "run_times": {"this_property": ["Our DFT code, r²SCAN single point with density of states, 2 runs (10 atoms, 256 k-points, 1,176-point k-mesh for the density of states): 30 to 36 s each on 16 vCPUs (AMD EPYC).", "Of these, the runs added for the analysis of the shells (methods run: r²SCAN) used 8.0 vCPU-minutes.", "Of these, the runs added for the analysis of the Fermi level (methods run: r²SCAN) used 9.6 vCPU-minutes.", "A calculation may also rest on runs that weren't added for it."]}}